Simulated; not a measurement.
{"formula": "TaNbWMo3", "space_group": "P2_1/m", "property": "orbital make-up of the electronic states", "method": {"name": "r²SCAN, with Löwdin's projections of the states", "program": "our DFT code", "known_error": "In our tests on 61 crystals, our DFT code and VASP agreed within 0.05 eV on a centre and 1 point on a share nine times in ten, but another choice of orbitals often changes a share by 10 to 60% of itself, and typically moves a centre by 0.1 eV, or by 0.3 for an early metal's d and 0.7 for a metal's p."}, "notes": ["Our DFT code projects the states on free atoms' orbitals, made orthogonal by Löwdin's method, and our own script averages over energy, so counts and shares are approximate.", "A shell's centre is the mean energy of the middle 80% of its filled states, over all its element's atoms, and its marks are the means around their 10% and 90% points. Its count includes its share of the bonds, so a formally empty shell has one too.", "Energies are from the Fermi level, and states are counted down to −17 eV. A shell may have gaps between its marks, so its centre is a mean and needn't be a level. Weight in a distant band can pull a mark far out, and the centre too.", "Densities of states are of both spins, and are converged to about 5%, except beside narrow peaks and in dips. Those at the Fermi level are averaged over about 0.1 eV, so beside a steep edge they take in its tail.", "The rest of the states lies in shells that aren't named, such as most elements' outer s, or in no orbital, as between the atoms. Most metals' empty p shells aren't projected on, so their neighbours' counts and shares take in part of that weight.", "These states are calculated without spin–orbit coupling, which would split Ta 5d and W 5d."], "values": {"filled_shells": {"Ta 5d": {"electrons_per_atom": 3.9, "centre_eV": -2.24, "lower_mark_eV": -4.2, "upper_mark_eV": -0.6}, "Nb 4d": {"electrons_per_atom": 4.3, "centre_eV": -2.12, "lower_mark_eV": -4.1, "upper_mark_eV": -0.6}, "W 5d": {"electrons_per_atom": 4.9, "centre_eV": -2.65, "lower_mark_eV": -4.5, "upper_mark_eV": -0.9}, "Mo 4d": {"electrons_per_atom": 5.2, "centre_eV": -2.5, "lower_mark_eV": -4.4, "upper_mark_eV": -0.8}}, "states_at_the_fermi_level_per_eV_per_atom": 0.47, "mean_states_per_eV_per_atom_in_ranges_from_the_fermi_level": {"−1.5 to 0 eV": 1.05, "−0.3 to 0 eV": 0.51, "0 to 0.3 eV": 0.44, "0 to 1.5 eV": 0.58}, "shares_at_the_fermi_level_percent": {"Mo 4d": 41, "Nb 4d": 16, "Ta 5d": 14, "W 5d": 10, "the rest": 19}, "states_at_the_fermi_level_per_eV_per_atom_of_its_element": {"Ta 5d": 0.4, "Nb 4d": 0.44, "W 5d": 0.3, "Mo 4d": 0.38}}, "structure": {"cell": {"a": 7.167, "b": 3.192, "c": 9.053, "beta": 108.48}, "sites": [["Ta", "2e", 0.164, 0.25, 0.2881], ["Nb", "2e", 0.4929, 0.25, 0.6264], ["W", "2e", 0.5006, 0.25, 0.1216], ["Mo", "2e", 0.1691, 0.25, 0.7953], ["Mo", "2e", 0.8337, 0.25, 0.962], ["Mo", "2e", 0.8398, 0.25, 0.4566]], "relaxed_in": "r²SCAN", "starting_structure": "a calculated one from the Alexandria database"}, "ground_state": {"method": "r²SCAN", "program": "our DFT code", "energy_above_hull_meV_per_atom": 47, "magnetic_order": "none"}, "notes_on_the_results": {"notes": ["Within 1.5 eV of the Fermi level the density of states, per eV and atom and averaged over about 0.1 eV, is highest (1.57) at −1.15 eV. It stays above half of that from −2.98 to −0.53 eV, which reaches beyond those 1.5 eV. Within 1.5 eV of the Fermi level it is lowest (0.43) at +0.25 eV."]}, "run_times": {"this_property": ["Our DFT code, r²SCAN single point with density of states (12 atoms, 264 k-points, 1,680-point k-mesh for the density of states): 51 s on 16 vCPUs (AMD EPYC)."]}}